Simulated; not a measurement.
{"conductor": "Mo (bcc)", "grain_boundary": "asymmetric 48.9° boundary (1 -4 0)/(-10 -2 7) (Σ51)", "guest": "O", "series": ["One O atom in each repeat of the asymmetric 48.9° boundary (1 -4 0)/(-10 -2 7) (Σ51) of Mo (bcc)"], "method_of_the_energies": "Plane-wave PAW DFT in our DFT code, at 0 K, without vibrations or spin–orbit coupling. The periodic cell has 257 atoms, and two boundaries about 17 Å apart, which an inversion makes alike. r²SCAN relaxed its atoms (to 0.015 eV/Å, on a coarser mesh, and without the program's test for saddles) and its third vector. The energies are single points on a mesh of 16 k-points in the whole zone, in a single layer along the normal, with a Gaussian smearing of 0.15 eV extrapolated to none, and with the search for lower electronic states on. Those in PBEsol and RPBE are on r²SCAN's structures, scaled evenly to each method's own bulk volume. The plane waves fade out smoothly around 540 eV in r²SCAN, 510 eV in PBEsol and 510 eV in RPBE. The segregation energy is the cost of moving the guest to the boundary from the perfect crystal, so a negative one favours the boundary. In the perfect crystal the guest has the lowest of 3 forms that r²SCAN relaxed, in holes that a learned potential proposed or in an atom's place. That cell is fixed, and has 144 sites and 64 k-points. Any of the host's atoms that are gained or lost count at the bulk's energy. The clean boundary has the same cutoffs and k-points.", "method_of_the_resistance": "Landauer transmission at zero bias between two semi-infinite perfect crystals, from plane-wave PAW DFT in our DFT code, in r²SCAN, PBEsol and LAK (the meta-GGA of Lebeda, Aschebrock and Kümmel), all on one structure. The junction's potential comes from a slab of 364 atoms, with about 15 Å or more of each crystal, k-points that span 38 Å or more, a Gaussian smearing of 0.1 eV and no search for lower electronic states. Each crystal's potential comes from a bulk run of its own. The plane waves fade out smoothly around 540 eV in r²SCAN, 510 eV in PBEsol and 570 eV in LAK. The conductance per area, G, is averaged over the electrons' energies at 300 K, with the atoms at rest, and is summed over 42 inequivalent k-points in r²SCAN, on a fixed mesh of 10×8. With G₁ and G₂ the perfect crystals' ballistic conductances, the specific resistance is 1/G − (1/G₁ + 1/G₂)/2, a formula that takes the arriving electrons' directions to be randomised. 1 fΩ m² is 10⁻¹⁵ Ω m². The junction is one boundary of the periodic cell, cut midway to the next on each side, and not relaxed again. The program's second, refined self-consistent run was left out.", "structure_found_by": "The clean boundary is the lowest that r²SCAN relaxed after a search on learned potentials. The learned potential PET-MAD relaxed one O atom in each of 209 of the boundary's holes, which gave 121 unlike sites that lie within 4 Å of its plane and beside a disturbed atom. This series takes that potential's three lowest, and others spread evenly over its ranks. This one was number 36 from the lowest, and r²SCAN relaxed it, with no annealing. The guests repeat with the cell.", "tests": "For three lone O and C atoms at such boundaries in Ru and Cu, finer meshes at the boundary changed the segregation energy by at most 0.025 eV (2.5%). A finer sum over k-points, with 15 Å of each crystal in place of 11, changed the added resistance by at most 3% of itself. Thicker grains weren't tested with a guest. Without one, grains about 1.7 times as thick changed the resistance by 7% in MoSi2, by 4% in Cu and by under 2% in seven other conductors. On 15 ordered grain boundaries in 11 conductors, 25 Å of each crystal in the slab changed the resistance by at most 0.5%. As a second code, SIESTA with TBtrans repeated 21 of our smaller general boundaries and faults in PBEsol, on the same structures and by the same formula. Of those, 9 had guests, and all were drawn at random. Our DFT code's whole resistance differed from SIESTA's by a median 0.9%, and by at most 19%.", "lab_check": "We found no usable measurement of what a known amount of an impurity adds to a boundary's resistance. On elemental metals' clean boundaries this method missed its lab check, as in earlier studies, since real polycrystals resisted up to several times as much. These energies haven't been compared with measurements.", "geometry": {"chosen": "At random, from the boundaries with unlike planes on the two sides that fit a small periodic cell, are turned by over 15° and lie over 10° from a symmetric one, leaving out those near Σ3 to Σ11. It stands for a general boundary, but isn't a draw from a real film's.", "lower grain": {"plane": "(1 -4 0)", "along_x": "[0 0 -1]"}, "upper grain": {"plane": "(-10 -2 7)", "along_x": "[-1 -2 -2]"}, "disorientation_deg": 48.9, "that_smallest_equivalent_rotation's_axis_from_the_boundary's_normal_deg": 46, "sigma": 51, "largest_strain_of_either_grain_in_the_plane_percent": 0.0, "r²SCAN_lattice_constants_A": [3.151, 3.151, 3.151]}, "guests_per_nm2": 0.81, "segregation_energy_eV": {"r²SCAN": -1.96, "PBEsol": -2.0, "RPBE": -1.85}, "resistance": {"r²SCAN": {"specific_resistance_fOhm_m2": 1.07, "conductance_per_fOhm_m2": 0.5285, "perfect_crystal's_ballistic_conductance_per_fOhm_m2": {"lower grain": 1.24, "upper grain": 1.18}, "percent_of_channels_reflected": {"lower grain": 57.5, "upper grain": 55.4}, "percent_that_must_reflect_for_want_of_a_channel_at_the_same_wavevector_of_this_cell": {"lower grain": 9.0, "upper grain": 4.0}, "change_in_the_resistance_on_every_other_k_point_percent": 0.0}, "PBEsol": {"specific_resistance_fOhm_m2": 1.02, "conductance_per_fOhm_m2": 0.5492, "perfect_crystal's_ballistic_conductance_per_fOhm_m2": {"lower grain": 1.28, "upper grain": 1.22}, "percent_of_channels_reflected": {"lower grain": 57.2, "upper grain": 55.1}, "percent_that_must_reflect_for_want_of_a_channel_at_the_same_wavevector_of_this_cell": {"lower grain": 9.0, "upper grain": 4.0}, "change_in_the_resistance_on_every_other_k_point_percent": 0.3}, "LAK": {"specific_resistance_fOhm_m2": 1.12, "conductance_per_fOhm_m2": 0.5056, "perfect_crystal's_ballistic_conductance_per_fOhm_m2": {"lower grain": 1.2, "upper grain": 1.14}, "percent_of_channels_reflected": {"lower grain": 57.7, "upper grain": 55.7}, "percent_that_must_reflect_for_want_of_a_channel_at_the_same_wavevector_of_this_cell": {"lower grain": 9.0, "upper grain": 4.0}, "change_in_the_resistance_on_every_other_k_point_percent": 0.1}}, "its_range_across_methods_as_percent_of_their_mean": 9.2, "resistivity_that_one_such_boundary_across_a_line_every_10_nm_would_add_uOhm_cm": {"r²SCAN": 10.7, "PBEsol": 10.2, "LAK": 11.2}, "the_clean_boundary": {"r²SCAN_energy_J_m2": 2.24, "specific_resistance_fOhm_m2": {"r²SCAN": 1.02, "PBEsol": 0.982, "LAK": 1.07}}, "added_resistance": {"fOhm_m2": {"r²SCAN": 0.049, "PBEsol": 0.041, "LAK": 0.056}, "as_percent_of_the_clean": {"r²SCAN": 4.8, "PBEsol": 4.1, "LAK": 5.2}, "agreement": "Every method has the resistance rise.", "fOhm_m2_on_every_other_k_point": {"r²SCAN": 0.042, "PBEsol": 0.032, "LAK": 0.05}}, "the_boundary": {"about": "In r²SCAN, against the perfect crystal with as many atoms. An atom is disturbed if its dozen or so nearest neighbours lie, as a root mean square, over 0.27 Å from their places on either side. Those counts, the distances and the holes are of the host's atoms alone. A guest's neighbours reach to 1.25 times its shortest bond to another element, allowing for the atoms' sizes.", "guests": [{"height_over_the_boundary's_plane_A": 1.7, "neighbours_A": [["Mo", 2.11], ["Mo", 2.19], ["Mo", 2.19], ["Mo", 2.21], ["Mo", 2.34], ["Mo", 2.36]], "Voronoi_volume_A3": 11.8, "Bader_charge_e": -1.23}], "the_guest_in_the_bulk": {"sort": "an added atom", "neighbours_A": [["Mo", 1.94], ["Mo", 1.94], ["Mo", 2.12], ["Mo", 2.2], ["Mo", 2.28], ["Mo", 2.42]], "Voronoi_volume_A3": 9.8, "Bader_charge_e": -1.28}, "farthest_that_a_host_atom_moved_A": 1.15, "with_the_guests": {"repeat's_area_A2": 122.8, "excess_volume_A3_per_A2": 0.28, "disturbed_atoms_per_nm2": 35.8, "thickness_of_their_layer_A": 7.4, "change_in_pairs_within_3.8_A_per_nm2": {"Mo–Mo": -11.4}, "shortest_distances_A": {"Mo–Mo": {"here": 2.43, "in_the_bulk": 2.73}}, "roomiest_hole's_distance_to_its_atoms_A": {"here": 2.22, "in_the_bulk": 1.76}}, "clean": {"repeat's_area_A2": 122.8, "excess_volume_A3_per_A2": 0.25, "disturbed_atoms_per_nm2": 34.2, "thickness_of_their_layer_A": 6.2, "change_in_pairs_within_3.8_A_per_nm2": {"Mo–Mo": -9.0}, "shortest_distances_A": {"Mo–Mo": {"here": 2.43, "in_the_bulk": 2.73}}, "roomiest_hole's_distance_to_its_atoms_A": {"here": 2.2, "in_the_bulk": 1.76}}}, "structure": {"repeat_in_the_plane_A": [[9.4523, 0.0, 0.0], [0.0, 12.991, 0.0]], "lower_crystal": {"fills_the_heights_below_A": 0.0, "vectors_A": [[-3.1508, 0.0, 0.0], [0.0, -12.991, 0.0], [1.5754, -4.9671, 0.3821]], "atoms_A": [["Mo", 5.514, 8.979, -0.191]]}, "atoms_between_A": [["Mo", 3.94, 4.016, 0.185], ["Mo", 0.787, 4.013, 0.193], ["Mo", 7.089, 4.014, 0.193], ["Mo", 8.664, 12.036, 0.566], ["Mo", 2.362, 12.036, 0.572], ["Mo", 5.513, 12.034, 0.575], ["Mo", 0.79, 7.069, 0.943], ["Mo", 3.942, 7.069, 0.954], ["Mo", 7.09, 7.062, 0.972], ["Mo", 2.363, 2.103, 1.331], ["Mo", 5.514, 2.103, 1.344], ["Mo", 8.663, 2.1, 1.354], ["Mo", 0.786, 10.128, 1.7], ["Mo", 3.934, 10.127, 1.713], ["Mo", 7.083, 10.123, 1.725], ["Mo", 2.366, 5.163, 2.082], ["Mo", 5.517, 5.155, 2.113], ["Mo", 8.665, 5.155, 2.123], ["Mo", 3.936, 0.188, 2.482], ["Mo", 7.084, 0.193, 2.486], ["Mo", 0.78, 0.189, 2.489], ["Mo", 8.668, 8.214, 2.867], ["Mo", 2.367, 8.218, 2.869], ["Mo", 5.519, 8.201, 2.887], ["Mo", 3.942, 3.252, 3.236], ["Mo", 7.092, 3.256, 3.253], ["Mo", 0.78, 3.25, 3.253], ["Mo", 8.654, 11.278, 3.601], ["Mo", 2.357, 11.281, 3.633], ["Mo", 5.505, 11.271, 3.64], ["Mo", 0.786, 6.312, 3.991], ["Mo", 3.956, 6.308, 4.019], ["Mo", 7.091, 6.293, 4.071], ["Mo", 2.343, 1.343, 4.367], ["Mo", 5.512, 1.331, 4.385], ["Mo", 8.659, 1.323, 4.422], ["Mo", 0.789, 9.377, 4.715], ["Mo", 3.932, 9.378, 4.758], ["Mo", 7.07, 9.346, 4.765], ["Mo", 2.375, 4.411, 5.062], ["Mo", 5.522, 4.417, 5.182], ["Mo", 8.655, 4.404, 5.204], ["Mo", 0.773, 12.437, 5.54], ["Mo", 7.07, 12.437, 5.541], ["Mo", 3.939, 12.42, 5.55], ["Mo", 2.414, 7.461, 5.898], ["Mo", 8.652, 7.451, 5.919], ["Mo", 5.563, 7.405, 6.01], ["Mo", 3.967, 2.451, 6.214], ["Mo", 7.075, 2.461, 6.234], ["Mo", 0.677, 2.494, 6.332], ["Mo", 8.602, 10.502, 6.527], ["Mo", 5.428, 10.476, 6.67], ["Mo", 2.323, 10.612, 6.737], ["Mo", 0.855, 5.643, 6.965], ["Mo", 3.976, 5.614, 7.113], ["Mo", 7.18, 5.517, 7.285], ["Mo", 2.397, 0.65, 7.352], ["Mo", 5.531, 0.642, 7.523], ["Mo", 0.86, 8.623, 7.611], ["Mo", 8.733, 0.426, 7.641], ["Mo", 3.938, 8.606, 7.758], ["Mo", 2.419, 3.614, 7.837], ["Mo", 7.046, 8.619, 7.885], ["Mo", 5.368, 3.586, 8.133], ["Mo", 6.832, 11.581, 8.438], ["Mo", 3.895, 11.729, 8.683], ["Mo", 7.857, 2.726, 8.708], ["Mo", 8.912, 7.149, 9.005], ["Mo", 9.061, 10.499, 9.085], ["Mo", 0.264, 4.668, 9.258], ["Mo", 0.944, 2.085, 9.371], ["Mo", 2.554, 7.038, 9.453], ["Mo", 1.425, 12.417, 9.463], ["Mo", 2.155, 9.774, 9.632], ["Mo", 3.739, 1.698, 9.675], ["Mo", 5.259, 6.75, 9.944], ["Mo", 3.191, 4.481, 9.973], ["Mo", 4.867, 9.396, 10.042], ["Mo", 6.32, 1.306, 10.327], ["Mo", 5.807, 4.053, 10.536], ["O", 3.457, 12.722, 10.587], ["Mo", 7.375, 9.009, 10.748], ["Mo", 6.846, 11.678, 10.872], ["Mo", 7.755, 6.224, 10.986], ["Mo", 8.358, 3.583, 11.153], ["Mo", 8.867, 0.925, 11.154], ["Mo", 0.511, 8.563, 11.381], ["Mo", 0.027, 11.284, 11.454], ["Mo", 1.016, 5.941, 11.539], ["Mo", 1.571, 3.238, 11.728], ["Mo", 2.031, 0.64, 11.854], ["Mo", 2.721, 10.9, 11.898], ["Mo", 3.179, 8.201, 11.984], ["Mo", 3.671, 5.601, 12.176], ["Mo", 4.202, 2.835, 12.312], ["Mo", 4.716, 0.199, 12.342], ["Mo", 5.268, 10.466, 12.575], ["Mo", 5.766, 7.83, 12.634], ["Mo", 6.27, 5.169, 12.856], ["Mo", 6.788, 2.446, 12.969], ["Mo", 7.318, 12.822, 13.117], ["Mo", 7.891, 10.09, 13.249], ["Mo", 8.396, 7.458, 13.325], ["Mo", 8.915, 4.764, 13.486], ["Mo", 9.425, 2.097, 13.617], ["Mo", 0.527, 12.421, 13.749], ["Mo", 1.084, 9.72, 13.829], ["Mo", 1.567, 7.071, 13.952], ["Mo", 2.091, 4.398, 14.099], ["Mo", 2.619, 1.715, 14.23], ["Mo", 3.15, 12.038, 14.334], ["Mo", 3.669, 9.356, 14.455], ["Mo", 4.186, 6.696, 14.591], ["Mo", 4.703, 4.017, 14.733], ["Mo", 5.225, 1.338, 14.868], ["Mo", 5.761, 11.659, 14.973], ["Mo", 6.292, 8.972, 15.104], ["Mo", 6.815, 6.31, 15.233], ["Mo", 7.328, 3.629, 15.387], ["Mo", 7.865, 0.953, 15.514], ["Mo", 8.397, 11.262, 15.629], ["Mo", 8.926, 8.593, 15.759], ["Mo", -0.008, 5.925, 15.878], ["Mo", 0.512, 3.251, 16.029], ["Mo", 1.044, 0.578, 16.152], ["Mo", 1.567, 10.89, 16.264], ["Mo", 2.092, 8.211, 16.376], ["Mo", 2.613, 5.543, 16.518]], "upper_crystal": {"fills_the_heights_above_A": 16.582, "vectors_A": [[9.4523, 0.0, 0.0], [0.0, 12.991, 0.0], [0.5251, -2.6746, 0.1274]], "atoms_A": [["Mo", 2.613, 5.543, 16.518]]}}, "run_times": ["relaxations of the guest in the boundary's holes, on the learned potential PET-MAD (257 atoms): 922 s on 32 vCPUs (AMD EPYC).", "r²SCAN relaxation of the boundary with its guest, in our DFT code (257 atoms): 23 s on one H200.", "r²SCAN single points of the grains' perfect crystals, in our DFT code, 2 runs (1 atoms): 8 to 14 s each on one H200.", "r²SCAN relaxation of the clean boundary, in our DFT code (255 atoms): 17 s on one H200.", "relaxations of the guest in the perfect crystal's holes, on the learned potential PET-MAD (145 atoms): 72 s on 32 vCPUs (AMD EPYC).", "r²SCAN relaxation of the guest in the perfect crystal, in our DFT code, 3 runs (144 to 145 atoms): 22 to 33 s each on one H200.", "r²SCAN single point of the perfect supercell, in our DFT code, 2 runs (144 atoms): 8 to 79 s each on one H200.", "r²SCAN single point of the guest in the perfect crystal, in our DFT code (145 atoms): 90 s on one H200.", "PBEsol relaxation of the bulk, in our DFT code (1 atoms): 7 s on 16 vCPUs (AMD EPYC).", "PBEsol single point of the guest in the perfect crystal, in our DFT code (145 atoms): 57 s on one H200.", "PBEsol single point of the perfect supercell, in our DFT code (144 atoms): 38 s on one H200.", "RPBE relaxation of the bulk, in our DFT code (1 atoms): 9 s on 16 vCPUs (AMD EPYC).", "RPBE single point of the guest in the perfect crystal, in our DFT code (145 atoms): 58 s on one H200.", "RPBE single point of the perfect supercell, in our DFT code (144 atoms): 38 s on one H200.", "r²SCAN single point of the bicrystal with its guests, in our DFT code (257 atoms): 131 s on one H200.", "PBEsol single point of the bicrystal with its guests, in our DFT code (257 atoms): 82 s on one H200.", "PBEsol single points of the grains' perfect crystals, in our DFT code (1 atoms): 10 s on one H200.", "RPBE single point of the bicrystal with its guests, in our DFT code (257 atoms): 90 s on one H200.", "RPBE single points of the grains' perfect crystals, in our DFT code (1 atoms): 11 s on one H200.", "r²SCAN single point of the bicrystal, in our DFT code (255 atoms): 132 s on one H200.", "PBEsol single point of the bicrystal, in our DFT code (255 atoms): 97 s on one H200.", "RPBE single point of the bicrystal, in our DFT code (255 atoms): 71 s on one H200.", "r²SCAN transmission in our DFT code, 2 runs (363 to 364 atoms): 380 to 384 s each on one H200.", "PBEsol transmission in our DFT code, 2 runs (363 to 364 atoms): 322 to 324 s each on one H200.", "LAK transmission in our DFT code, 2 runs (363 to 364 atoms): 380 to 389 s each on one H200.", "r²SCAN relaxation of the boundary with its guests taken out again, in our DFT code (255 atoms): 27 s on one H200."]}